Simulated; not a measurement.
{"defect": "a dangling bond on Si, backed by three O", "passivant": "B in place of the Si", "place": "5.9 Å into the amorphous SiO₂ from interface 1, Si(001) under nitrided SiO₂", "stack": "nitrided SiO₂ on Si(001)", "series": ["one dangling bond's passivants (at H148, a dangling bond on Si, backed by three O) in a stack of nitrided SiO₂ on Si(001), by the passivant", "B in place of the Si on the dangling bonds in a stack of nitrided SiO₂ on Si(001)"], "model": "The clean cell has 262 atoms and is 12.2 × 12.2 Å in the plane. It repeats 18 Å of Si and 12 Å of amorphous SiO₂, with no vacuum. In the plane the Si has r²SCAN's lattice constant (a = 5.444 Å). The film is one small, fully bonded network of about 2.3 g/cm³, which stands in for the glass. It has six N atoms near interface 1 and three near interface 2, but its band edges and permittivity are taken as the pure oxide's. The channel's atoms with one, two and three bonds to O or N number 4, 4 and 2 at interface 1, and 4, 6 and 1 at interface 2. The cell is one of 48 networks that were annealed by switching bonds under a model of springs, with five H atoms on chosen sorts of site. The learned potential PET-MAD relaxed the lowest, and r²SCAN chose among eight for a low energy, a clean gap, a small field in the channel and a usual density. The cell was aged until 47 anneals and pushes with PET-MAD proposed nothing that r²SCAN put 0.01 eV lower. r²SCAN then relaxed its atoms and its period. A real interface has many local structures, and this is only one.", "method": "Plane-wave PAW DFT in our DFT code, with waves that fade out about a cutoff of 510 eV and end at 561, the one k-point (¼, ¼, ¼) and 0.01 eV of Gaussian smearing. The meta-GGA r²SCAN and the screened hybrid HSE06 each relaxed all the atoms, at a fixed lattice. The learned potential PET-MAD, which knows no charge, relaxed 11 starts of the bare defect and 14 with the passivant, and proposed their forms. Rough neutral single points, and then the relaxed states' orbitals, suggested which charges could be stable with the Fermi level between about -1.6 and 2.7 eV on HSE06's scale below. No charge past ±4 was tried, nor past ±2 in a cell that differs from the clean one only by an O atom or an added H. r²SCAN relaxed the likeliest forms, and any that were built by rule, with the charge +1, 0 or −1 when bare and 0 with the passivant. HSE06 relaxed the lowest of them, and further starts. Each charge's lowest state was then solved again with a free spin and a search for lower electronic states. A charge counts only if it stays at the defect, and its periodic images are removed by this study's own solution of Komsa and Pasquarello's model for layered dielectrics. The single points are only of the charges that HSE06 holds. So small a cell can't show a shallow level. A layer's band edges are calculated apart, in the same functional on a k-mesh, and lined up by the potential at its inner atoms. They are the bulk material's, and lack a thin layer's confinement, though a monolayer's are those of the lone sheet. A crystal's have r²SCAN's shift from spin–orbit coupling, which nothing else has, and a glass's lie in the tails of its bands. No energy has vibrations or temperature.", "known_errors": "Against 10 measured activation energies of H₂'s reaction with dangling bonds and of the H's loss, with zero-point terms, HSE06 was 0.35 eV off on average (16% of their size). That missed our marks, but beat predicting no change between like cases. The others' mean misses were: HISS 0.36 eV (17%), r²SCAN 0.39 eV (18%). At the Si and Ge of a channel, its barriers counted from H₂ in the gas were on average 0.33 eV too low (21%), and its energies to free an H atom 0.48 eV too high (18%). Some of the measured barriers count from H₂ dissolved in the oxide, which could move that first error by 0.1 eV (6%) either way. Those are all in Si, SiGe, SiC or SiO₂, and no other material's, passivant's or step's energy was checked. r²SCAN's anharmonic X–H stretches were on average 2.6% from 12 measured ones, some of them on free surfaces. That failed our check, as it did no better between like cases than predicting no change. Against 10 measured levels of dangling bonds at Si and SiC under SiO₂, HSE06 was 0.58 eV off on average (28% of the gap). That failed our check, as it did no better between like cases than predicting no change. On Si its +1/0 levels were on average 0.31 eV too low (28%), and its 0/−1 levels 0.13 eV too high (12%). On SiC those of a C adatom over a second-layer C, which may not be the measured centre, were 2.01 eV too high (62%). Against 46 measured levels of main-group defects in bulk crystals, placed in the middle of such stacks' channels, HSE06 gave a value for 43, and was 0.13 eV off on average (7% of the gap). That missed our marks, but beat predicting no change between like cases. Against 24 measured levels of transition metals placed likewise, HSE06 was 0.18 eV off on average (13% of the gap). That passed our check. Against 9 measured levels in insulators, which are less surely assigned, HSE06 gave a value for 7, and was 0.54 eV off on average (8% of the insulator's calculated gap), mostly too low. That missed our marks, but beat predicting no change between like cases. Against 36 measured valence offsets at insulators, HSE06 was 0.73 eV off on average (36% of their size), mostly too low. That missed our marks, but beat predicting no change between like cases. HSE06's isotropic hyperfine couplings were a median of 22% from 9 measured ones. That missed our marks, but beat predicting no change between like cases. A 4×4 k-mesh moved r²SCAN's formation energies of seven defects by up to 0.03 eV (about 1%) in a stack on Si that is 12 Å wide, and a Si vacancy's by 0.18 eV (about 5%) in one of 11 Å. The search for forms had one round unless the method says two, and it can miss a lower one, above all in a glass. After one round, a harder search put some charge over 0.1 eV lower in r²SCAN in 18 of 70 random defects, by 0.55 eV on average (19% of those formation energies) and up to 1.3. After two, a third round did so in 8 of 50 others, by 0.47 eV on average (23% of those formation energies) and up to 1.0. A state with fewer than two unpaired electrons had our DFT code's light search for lower electronic states, and its standard one lowered none of 180 such states. In 139 defects, VASP's r²SCAN levels on the same structures differed by 0.02 eV on average (0.8% of the first layer's HSE06 gap). In 73 cases drawn at random, a wider search from another seed found a passivated form over 0.1 eV lower in r²SCAN for 21, by up to 3.44 eV (74% of its binding energy). In 69 cases, VASP's r²SCAN binding energy on the same structures differed by 0.03 eV on average (0.5%).", "notes": ["Bare: The defect may have further levels in its own layer's wider gap, since a charge whose orbital lies in the bands of Si can't be kept on it here.", "Bare: At a level outside the gap of Si, one of the two charges would in time give its carrier to those bands. It stays at the defect here, since this thin cell's gap is wider or its own atoms hold it.", "With the passivant: No other charge was run, as no form had an orbital at the defect that could take one in that range. This cell can't show a shallow level.", "With the passivant: The defect may have further levels in its own layer's wider gap, since a charge whose orbital lies in the bands of Si can't be kept on it here."], "conventions": "Edges, levels and orbitals count from each functional's own valence edge of Si, where that layer comes nearest to the bare defect. A built-in field makes that edge vary with depth, which moves any energy that changes the charge. A binding energy is what it takes to remove the passivant, and a reaction energy is negative where passivation gives energy off. A solid element has its r²SCAN structure, a dense k-mesh, and no spin unless it's Cr, Mn, Fe, Co or Ni. An energy at an edge or at mid-gap has the Fermi level there in Si, and each defect in its lowest held charge. Atoms keep their numbers in the clean stack, added ones follow those, and z runs across the layers. Each near atom is at its periodic image nearest the defect, so a bond may cross the cell's edge. An IAO charge is an atom's charge in our DFT code's intrinsic atomic orbitals.", "band_edges_eV": {"HSE06": {"Si": {"valence": 0.0, "conduction": 1.13}, "amorphous SiO₂": {"valence": -3.78, "conduction": 3.69}}, "HISS": {"Si": {"valence": 0.0, "conduction": 1.41}, "amorphous SiO₂": {"valence": -4.28, "conduction": 4.26}}, "TASK": {"Si": {"valence": 0.0, "conduction": 1.0}, "amorphous SiO₂": {"valence": -3.59, "conduction": 4.91}}, "r²SCAN": {"Si": {"valence": 0.0, "conduction": 0.76}, "amorphous SiO₂": {"valence": -3.2, "conduction": 3.16}}, "G₀W₀ from HSE06, in the bulk crystal, on HSE06's scale, with no like correction to the defect's levels": {"known_error": "G₀W₀'s edges aren't shown to be better than the hybrids'. It has no vertex terms or vibrations, its gap of Si is 1.41 eV, or 26% over the 1.12 measured at room temperature, and a start from r²SCAN made seven crystals' gaps 6 to 15% narrower.", "Si": {"valence": -0.55, "conduction": 0.86}}}, "reaction_energy_at_mid-gap_eV": {"exchanging atoms with α-rhombohedral B and Si": {"HSE06": -1.26, "HISS": -1.15, "r²SCAN": -1.06}}, "effect on the gap of Si": {"bare, it has a deep level in the gap; with the passivant, it is neutral across the gap": ["HSE06", "HISS"], "bare, it is neutral across the gap; with the passivant, it is neutral across the gap": ["r²SCAN"]}, "lowest_held_charges_as_the_Fermi_level_rises_through_that_gap": {"bare": {"HSE06": ["+1", "0"], "HISS": ["+1", "0"], "TASK": ["0"], "r²SCAN": ["0"]}, "passivated": {"HSE06": ["0"], "HISS": ["0"], "r²SCAN": ["0"]}}, "charge_transition_levels_eV": {"bare": {"+1/0": {"HSE06": 0.18, "HISS": 0.38, "TASK": -0.12, "r²SCAN": -0.2}, "0/−1": {"HSE06": 1.85, "HISS": 2.24, "TASK": 1.85, "r²SCAN": 1.53}}, "passivated": "No deep level was found."}, "agreement_of_the_functionals": {"all_give_the_reaction_with_the_elements_one_sign": true, "all_give_one_effect_on_the_gap": false}, "bare_at_mid-gap_in_HSE06": [{"charge": "0", "net_spin_moment_mu_B": 1, "atoms": [{"atom": "Si147", "bonds_angstrom": {"O196": 1.635, "O199": 1.637, "O206": 1.639}, "bond_angles_degrees": [102.9, 113.1, 113.6], "iao_charge": 1.37, "iao_charge_in_the_clean_stack": 1.58}], "largest_move_of_a_host_atom_angstrom": {"within 5 Å": 0.06, "beyond": 0.05}, "hirshfeld_spins": {"Si147": 0.62}, "hyperfine_couplings_MHz": [{"atom": "Si147", "isotope": "Si-29", "isotropic": -1101.6, "principal_values": [-1214.5, -1045.4, -1044.9]}, {"atom": "O206", "isotope": "O-17", "isotropic": -75.4, "principal_values": [-101.0, -63.3, -61.8]}, {"atom": "O196", "isotope": "O-17", "isotropic": -61.9, "principal_values": [-85.7, -50.5, -49.5]}, {"atom": "O199", "isotope": "O-17", "isotropic": -51.9, "principal_values": [-76.5, -40.1, -39.1]}], "localised_orbitals": [{"eV": -0.68, "spin": "up", "filling": 1.0, "share_on_the_near_atoms": 0.95, "largest_shares": {"Si147": 0.57, "O206": 0.1, "O196": 0.09, "O199": 0.09}}], "included_correction_for_periodic_images_eV": 0.0}], "passivated_in_HSE06": [{"charge": "0", "net_spin_moment_mu_B": 0, "atoms": [{"atom": "B263", "bonds_angstrom": {"O199": 1.37, "O196": 1.376, "O206": 1.379}, "bond_angles_degrees": [115.3, 120.1, 124.6], "iao_charge": 0.73}], "new_bonds_angstrom": {"O196–B263": 1.38, "O199–B263": 1.37, "O206–B263": 1.38}, "largest_move_of_a_host_atom_angstrom": {"within 5 Å": 0.25, "beyond": 0.17}, "included_correction_for_periodic_images_eV": 0.0, "near_atoms_angstrom": {"B263": [0.0, 0.0, 0.0], "O199": [0.86, -0.15, -1.06], "O196": [-0.88, -1.04, 0.2], "O206": [-0.02, 1.09, 0.84], "Si176": [2.15, 0.66, -1.61], "Si159": [-1.36, -2.57, -0.08], "Si156": [0.23, 2.5, 1.64], "O200": [1.92, 2.16, -1.01], "O248": [3.47, 0.11, -0.85], "O253": [-0.66, -3.54, 1.02], "O233": [-1.14, -3.21, -1.55], "O249": [0.72, -0.18, 3.71], "O227": [2.02, -3.0, -1.23], "O226": [1.76, 3.02, 1.61], "O231": [-0.62, 3.71, 0.98], "O220": [-2.96, -2.62, 0.04], "O239": [-1.79, -1.0, 3.39]}}], "run_times": ["r²SCAN relaxation in our DFT code, 5 runs (261 to 262 atoms): 54 to 347 s each on 16 vCPUs (AMD EPYC).", "search of the defect's forms with the learned potential PET-MAD, 2 runs (261 atoms): 175 to 213 s each on 16 vCPUs (AMD EPYC).", "r²SCAN single point with a search for lower states in our DFT code, 4 runs (261 to 262 atoms): 105 to 1,019 s each on 16 vCPUs (AMD EPYC).", "r²SCAN rough single points on the proposed forms in our DFT code, 3 runs (261 atoms): 36 to 116 s each on 16 vCPUs (AMD EPYC, Intel Xeon).", "HSE06 relaxation in our DFT code, 4 runs (261 to 262 atoms): 18 to 27 s each on one H200.", "HSE06 single point with a search for lower states in our DFT code, 4 runs (261 to 262 atoms): 33 to 48 s each on one H200.", "HISS single point with a search for lower states in our DFT code, 4 runs (261 to 262 atoms): 49 to 62 s each on one H200.", "TASK single point with a search for lower states in our DFT code, 4 runs (261 to 262 atoms): 126 to 253 s each on 16 vCPUs (AMD EPYC).", "r²SCAN relaxation in our DFT code (261 atoms): 12 s on one H100.", "r²SCAN single point with a search for lower states in our DFT code (261 atoms): 19 s on one H100.", "HSE06 relaxation in our DFT code (261 atoms): 28 s on one H100.", "HSE06 single point with a search for lower states in our DFT code (261 atoms): 36 s on one H100.", "HISS single point with a search for lower states in our DFT code (261 atoms): 62 s on one H100."]}